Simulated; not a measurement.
{"formula": "K2AgVS4", "space_group": "Fddd", "property": "an insulator's band gap by Slater's half-occupation idea, a semilocal stand-in for GW", "method": {"name": "the DFT-1/2 method, starting from the crystal as relaxed in r²SCAN+rVV10", "program": "VASP 6.6.1; Quantum ESPRESSO 7.5 for the free atoms' tabulated potentials", "run_in": "PBEsol-1/2", "in_general": "Ferreira, Marques and Teles's method (2008) adds to PBEsol the change in an atom's potential on losing half an electron, cut off to give the widest gap. It is self-consistent, without spin–orbit coupling. Against Tran and Blaha's measured gaps (2017), ours average 0.3 eV too wide for 32 semiconductors (at worst 1.0), and too narrow for five wide-gap oxides (0.5), seven wide-gap halides (1.0), and copper(I) oxide and halides (0.9). Quantum ESPRESSO's atomic code gives that change in the potential, and VASP the levels. Our own scripts trim the change, add it to the PAW data, choose the shells and radii, and find the band edges.", "caveats": ["Its base functional and its rule for d shells were kept here partly because the alternatives overshot measured gaps further, and this crystal may have been among those compared."]}, "values": {"band_gap_in_PBEsol-1/2_in_eV": 1.87, "excess_of_the_least_direct_gap_over_the_band_gap_in_PBEsol-1/2_in_eV": 0.02}, "structure": {"origin_choice": 2, "cell": {"a": 5.765, "b": 12.811, "c": 21.943}, "sites": [["K", "16g", 0.125, 0.125, 0.443], ["Ag", "8a", 0.125, 0.125, 0.125], ["V", "8b", 0.125, 0.125, 0.625], ["S", "32h", 0.0787, 0.2733, 0.9332]], "relaxed_in": "r²SCAN+rVV10", "starting_structure": "a measured one from the Crystallography Open Database"}, "notes_on_the_results": {"notes": ["Band gap in PBEsol-1/2, by VASP, on the structure that r²SCAN+rVV10 gave: 1.87 eV, indirect, from a point near k = (0.5, 0, 0) to Γ. The least direct gap is 1.89 eV, at a point near k = (0.5, 0, 0). Here k is in the reciprocal axes of the conventional cell.", "In plain PBEsol, the valence top's projection on the atoms' orbitals is 72% S p and 25% Ag d. Half an electron was taken from each of S 3p and Ag 4d.", "The radii were scanned on a coarser k-mesh, where plain PBEsol gives a gap of 1.27 eV. With S 3p's potential cut off at 1.51, 1.77 and 2.07 Å, the gap is 1.79, 1.88 and 1.79 eV, against 1.46 without it, so 1.77 Å was taken. With Ag 4d's potential cut off at 1.73, 2.03 and 2.37 Å, the gap is 1.85, 1.88 and 1.85 eV, against 1.59 without it, so 2.02 Å was taken, at the peak of a curve through those.", "With the correction, the projection is 74% S p and 24% Ag d at the valence top, and 80% V d and 13% S p at the conduction bottom.", "Band gap in r²SCAN+rVV10 itself, by our DFT code in the ground state: 1.53 eV, indirect, from a point near k = (0.49, 0, 0) to Γ."]}, "run_times": {"this_calculation": ["VASP, PBEsol-1/2 ground state and band-edge search, with the coarser runs that choose the correction (16 atoms, 32 k-points): 14 min on 16 vCPUs (AMD EPYC)."]}}